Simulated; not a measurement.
{"formula": "YbYAl6(BO3)8", "space_group": "R32", "property": "electric field gradients and quadrupole couplings", "method": {"name": "r²SCAN", "program": "dft", "known_error": "In our tests on 74 crystals, none a known magnet or with a U, 83 quadrupole couplings lay typically 10% from the measured ones, but small ones can be far off, and in four salts with nearly degenerate d orbitals Fe's Mössbauer splittings were mostly 1.6 to 3 times too large."}, "notes": ["The gradients are for atoms at rest. Vzz is the tensor's principal value of largest size. A coupling is the size of eQVzz/h, for the isotope's tabulated quadrupole moment Q (Stone, IAEA, INDC(NDS)-0833, 2021). A site's number counts its element's sites in the structure's order.", "Spin–orbit coupling is left out, which can move the gradients at and beside Yb. In our tests it moved some heavy elements' by next to nothing, and Bi's in Bi₂Se₃ by over half.", "The remaining notes are on the crystal's structure and ground state.", "r²SCAN binds trivalent Yb too weakly, by about 0.6 eV for each Yb atom beyond its usual error, and divalent YbCl₂ by 0.4, in our tests against measurement. It also puts Yb's filled 4f levels too high, which narrows the gap of a compound of divalent Yb or closes it.", "Beside the open 4f shell of trivalent Ce, Eu or Yb, the gap in r²SCAN usually opens at the 4f levels, and was 4 to 8 times too narrow in our tests on five oxides.", "r²SCAN can choose the wrong magnetic order, or give one to a crystal that really has none."], "caution": "Some of these results are doubtful; see the notes after them.", "values": {"sites": {"Yb": {"Vzz_1e21_V_per_m2": null}, "Y": {"Vzz_1e21_V_per_m2": -4.31, "asymmetry": 0.07}, "Al1": {"Vzz_1e21_V_per_m2": -0.35, "asymmetry": 0.64, "isotope": "27Al", "quadrupole_coupling_size_MHz": 1.24, "highest_NQR_line_MHz": 0.349}, "Al2": {"Vzz_1e21_V_per_m2": -0.38, "asymmetry": 0.31, "isotope": "27Al", "quadrupole_coupling_size_MHz": 1.34, "highest_NQR_line_MHz": 0.394}, "B1": {"Vzz_1e21_V_per_m2": 2.99, "asymmetry": 0.0, "isotope": "11B", "quadrupole_coupling_size_MHz": 2.93, "highest_NQR_line_MHz": 1.47}, "B2": {"Vzz_1e21_V_per_m2": 2.85, "asymmetry": 0.06, "isotope": "11B", "quadrupole_coupling_size_MHz": 2.79, "highest_NQR_line_MHz": 1.4}, "O1": {"Vzz_1e21_V_per_m2": -6.32, "asymmetry": 0.85, "isotope": "17O", "quadrupole_coupling_size_MHz": 3.91, "highest_NQR_line_MHz": 1.06}, "O2": {"Vzz_1e21_V_per_m2": -8.36, "asymmetry": 0.64, "isotope": "17O", "quadrupole_coupling_size_MHz": 5.18, "highest_NQR_line_MHz": 1.45}, "O3": {"Vzz_1e21_V_per_m2": -6.39, "asymmetry": 0.92, "isotope": "17O", "quadrupole_coupling_size_MHz": 3.95, "highest_NQR_line_MHz": 1.06}, "O4": {"Vzz_1e21_V_per_m2": -6.63, "asymmetry": 0.78, "isotope": "17O", "quadrupole_coupling_size_MHz": 4.1, "highest_NQR_line_MHz": 1.13}}}, "structure": {"cell": {"a": 9.277, "c": 14.421}, "sites": [["Yb", "3a", 0, 0, 0], ["Y", "3b", 0, 0, 0.5], ["Al", "9d", 0.5556, 0, 0], ["Al", "9e", 0.5559, 0, 0.5], ["B", "6c", 0, 0, 0.2499], ["B", "18f", 0.0009, 0.4437, 0.7497], ["O", "18f", 0.0006, 0.5919, 0.2498], ["O", "18f", -0.0005, 0.851, 0.2501], ["O", "18f", 0.033, 0.218, 0.4061], ["O", "18f", 0.0331, 0.2152, 0.9066]], "relaxed_in": "r²SCAN", "starting_structure": "a calculated one from the Alexandria database"}, "ground_state": {"method": "r²SCAN", "program": "dft", "energy_above_hull_meV_per_atom": 0, "magnetic_order": "ferromagnetic", "kind_of_order_is_decided_in_this_method": false}, "notes_on_the_results": {"notes": ["In 10²¹ V/m², Vzz comes out as −11.3 (asymmetry 0.15) at Yb. That isn't given as a value, since the f shell may be partly filled, and this calculation can't be relied on for which of its orbitals are filled.", "By Löwdin's projections, Al1's p orbital along the axis of Vzz holds 0.42 electrons, and the two across it 0.39 each on average; Al2's p orbital along the axis of Vzz holds 0.42 electrons, and the two across it 0.39 each on average. These counts move charge from anions to cations, so they compare only between sites with like neighbours, and to about 0.03 electron. In our tests an imbalance of under 0.2 electron followed the gradient poorly.", "The gradients are those of the magnetic state, whose order, uneven filling of the orbitals or slight distortion can give a site a gradient or an asymmetry that the structure's symmetry forbids. Where it makes a site's atoms differ, the largest is given. Vzz runs from −0.35 to −0.33 at Al1 and from −6.32 to −6.11 at O1. An NQR line leaves out the hyperfine field of that order, which would split it.", "Where the asymmetry is near 1, Vzz's sign and axis say little.", "The remaining notes are on the crystal's structure and ground state.", "The magnetic order is undecided, since the lowest states are too close to rank with confidence. The spins lie 7.2 Å or more apart and hardly couple, so they would be paramagnetic at all but the lowest temperatures.", "A distortion to a lower symmetry shifts atoms by up to 0.03 Å, which is averaged out in the structure that is given."]}, "run_times": {"this_property": ["r²SCAN single point with electric field gradients (40 atoms, 120 k-points, spin-polarised): 5.2 min on 16 vCPUs (Intel Xeon).", "r²SCAN single point (40 atoms, 120 k-points, spin-polarised): 5.8 min on 16 vCPUs (Intel Xeon).", "Together these used 2.9 vCPU-hours."]}}